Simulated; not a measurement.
{"formula": "Ag2InBSe4", "space_group": "I-4", "property": "point defect", "of": {"defect": "Se vacancy"}, "method": {"name": "DD-RSH-CAM supercell at one k-point, with the atoms held where r²SCAN left them after a search in PBEsol, and corrected for its size", "program": "VASP 6.6.1, with our DFT code for the band gap and the permittivities, and pydefect 0.10.1 for the correction", "known_error": "Seven anion vacancies' levels were 0.2 eV from measured ones on average."}, "notes": ["VASP then ran DD-RSH-CAM on four of the defect's structures and on the perfect cell, with the atoms held. Those are the states that were stable in r²SCAN or might become so, and the hybrid hasn't tested any other charge. The valence-band top is the perfect cell's highest level, moved by r²SCAN's step from its k-point to the true top, and the gap of 1.8 eV is DD-RSH-CAM's by our DFT code. DD-RSH-CAM's share of exact exchange falls from 100% at short range to 12% at long range, which is the inverse of the crystal's electronic permittivity, and is half way between at 0.4 Å.", "The remaining notes are on the crystal's structure and ground state.", "r²SCAN puts Cu's and Ag's filled d levels too high, so such a compound's gap is typically 0.6 to 1.1 eV too narrow, and can close."], "caution": "Some of these results are doubtful; see the notes after them.", "values": {"host_band_gap_eV": 1.84, "stable_charges": [2, 0], "further_charges_may_be_stable": true, "transition_levels": [{"charges": "+2/0", "above_valence_band_eV": 0.67, "below_conduction_band_eV": 1.17}]}, "structure": {"cell": {"a": 5.929, "c": 10.691}, "sites": [["Ag", "2a", 0, 0, 0], ["Ag", "2c", 0, 0.5, 0.25], ["In", "2b", 0, 0, 0.5], ["B", "2d", 0, 0.5, 0.75], ["Se", "8g", 0.2073, 0.2938, 0.8573]], "relaxed_in": "r²SCAN", "starting_structure": "a calculated one, made by putting other elements into a structure from the Materials Project or the Crystallography Open Database and relaxing it with the learned potential PET-OMat"}, "ground_state": {"method": "r²SCAN", "program": "our DFT code", "energy_above_hull_meV_per_atom": 32, "magnetic_order": "none"}, "notes_on_the_results": {"notes": ["Charges from +2 to 0 were calculated, in a supercell of 48 atoms whose images lie 10.8 Å apart. There, at one mean-value k-point, away from Γ, VASP relaxed five defect structures with PBEsol, and then, with r²SCAN, the best at each charge that the defect held. A relaxation stops, often at its first step in the second functional, once it is predicted to gain under 4 meV more in the first or 8 meV in the second, and that gain is counted. One that runs out of steps may have up to 50 meV left. The size correction (after Kumagai and Oba) uses a static permittivity taken as 10.8 to 11.5 by axis. In our DFT code's perturbation theory with r²SCAN a polar vibration is too near zero in frequency to fix the permittivity, and that vibration is taken as real and very soft.", "As the Fermi level rises through the gap, the defect's charge goes from +2 to 0. (+2/0) lies 0.67 eV above the valence-band top and 1.17 eV below the conduction-band bottom. It takes more than one electron at once (negative U), and there the charge +1 lies 0.76 eV higher. No negative state was found to be stable in the gap.", "Counting from the valence-band top, the study from r²SCAN's energies, in HSE06's gap of 1.5 eV, has (+2/0) at 0.35 eV. That puts (+2/0) 1.16 eV below HSE06's conduction-band bottom.", "At a charge of +2, its nearest B (at first 2.08 Å away) moves about 0.65 Å outwards. At a charge of 0, its nearest B (at first 2.08 Å away) moves about 0.7 Å outwards.", "No run was made at a negative charge, since the search stops where PBEsol shows no level of the defect's own for more electrons, so such a state isn't ruled out."]}, "run_times": {"this_property": ["Our DFT code, r²SCAN DFPT permittivity and Born charges with their ground state (8 atoms, 128 k-points, 432-point k-mesh for the density and further k-points of its own for the field's response): 58 s on 16 vCPUs (AMD EPYC).", "Our DFT code, RPA@r²SCAN dielectric matrix at one q-point with its ground state (8 atoms, 4 k-points, 784 empty bands, 150 eV screening cutoff): 14 s on 16 vCPUs (AMD EPYC).", "Our DFT code, DD-RSH-CAM single point (8 atoms, 75 k-points): 55 s on 16 vCPUs (AMD EPYC).", "Our DFT code, DD-RSH-CAM's screened stand-in single point with band energies (8 atoms, 75 k-points, bands at 1 k-point): 71 s on 16 vCPUs (AMD EPYC).", "Our DFT code, r²SCAN single point (8 atoms, 4×4×4 k-mesh): 5 s on 4 vCPUs (AMD EPYC).", "Our DFT code, HSE06 single point with band energies (8 atoms, 75 k-points, bands at 1 k-point): 52 s on 16 vCPUs (AMD EPYC).", "Our DFT code, r²SCAN single point with band energies (8 atoms, 5×5×5 k-mesh, bands at 4 k-points): 7 s on 4 vCPUs (AMD EPYC).", "Our DFT code, r²SCAN DFPT Γ-point phonons, permittivity and Born charges with their ground state (8 atoms, 128 k-points, 432-point k-mesh for the density and further k-points of its own for the field's response): 98 s on 16 vCPUs (AMD EPYC).", "pydefect, finite-size charge corrections, 12 runs: 2 to 4 s each on 4 vCPUs (AMD EPYC), summing to 31 s.", "Its runs, timed or not, include those on the perfect crystal, and the semilocal search for the defect's structures."]}}